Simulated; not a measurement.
{"formula": "Sr2CaWO6", "space_group": "I4/m", "property": "spin–orbit splittings at the band edges", "method": {"name": "r²SCAN with spin–orbit coupling", "program": "dft", "known_error": "In our tests on 11 semiconductors with no atom heavier than tellurium, r²SCAN's split-off energies were typically 5% under the measured ones (in Carrier and Wei, arXiv:cond-mat/0403409), while its gaps are usually too narrow, and its spin splittings have had only one test against measurement (Sakano et al., arXiv:1205.3005)."}, "notes": ["The bands, and so the gap, were made self-consistent with spin–orbit coupling, with no atom moved.", "The crystal has an inversion, which with time reversal keeps every level twofold, so no band's spins are split.", "Coordinates of k are in the reciprocal axes of the conventional cell.", "The remaining notes are on the crystal's structure and ground state.", "A real form can lie above another if it is made at high pressure or temperature. DFT can also misrank two forms, as r²SCAN puts rutile above anatase, and hcp Co above bcc.", "In a wide-gap oxide of Ti, V, Nb, Ta, Mo or W, the gap in r²SCAN is typically 0 to 15% below the measured edge of absorption, by our tests."], "structure": {"cell": {"a": 5.754, "c": 8.355}, "sites": [["Sr", "4d", 0, 0.5, 0.25], ["Ca", "2a", 0, 0, 0], ["W", "2b", 0, 0, 0.5], ["O", "4e", 0, 0, 0.2694], ["O", "8h", 0.2091, 0.3366, 0]], "relaxed_in": "r²SCAN", "starting_structure": "a calculated one from the Materials Project"}, "values": {"r²SCAN_gap_without_the_coupling_eV": 3.51, "r²SCAN_gap_with_the_coupling_eV": 3.48, "valence_top_at": "near k = (0.1, 0.42, 0.31)", "conduction_bottom_at": "zone-boundary point k = (0.5, 0.5, 0)", "valence_spin_splitting_meV": 0, "valence_spin_splitting_coefficient_α_eV_Å": 0, "conduction_spin_splitting_meV": 0, "conduction_spin_splitting_coefficient_α_eV_Å": 0}, "measured": ["Measured on Sr2CaWO6 (double perovskite, P21/c): band gap 3.51 eV (powder, optical gap quoted from earlier work).", "Measured on Sr2CaWO6 (P21/c): optical gap 3.6 eV (at room temperature, from the onset of optical absorption)."], "ground_state": {"method": "r²SCAN", "program": "dft", "energy_above_hull_meV_per_atom": 17, "magnetic_order": "none"}, "notes_on_the_results": {"notes": ["Without the coupling, neither edge is a threefold level that lies clear of the other bands, so no split-off energy is given.", "The remaining notes are on the crystal's structure and ground state.", "The crystal lies 17 meV per atom above another structure of this formula, a measured one (COD 2104688) in space group P2_1/c."]}, "run_times": {"this_property": ["r²SCAN+SOC single point with band energies (10 atoms, 4×4×4 k-mesh, with a search for the band edges over many further k-points): 10 s on 16 vCPUs (AMD EPYC)."]}}